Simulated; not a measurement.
{"formula": "SnV3Br8", "space_group": "R-3m", "property": "Mössbauer parameters", "of": {"nucleus": "119Sn"}, "method": {"name": "r²SCAN+rVV10", "program": "dft", "known_error": "In our tests its isomer shifts missed 27 measured ones by 0.12 mm/s on average, and its splittings were typically a quarter off, and too large for tin(II)."}, "notes": ["The parameters are for atoms at rest. Velocities are for the γ ray of 23.87 keV. They are calculated without the U, on the structure and in the magnetic order that r²SCAN+U+rVV10 gave. The splitting has the sign of eQVzz, for the excited level's tabulated quadrupole moment Q of −132 mb (Stone, IAEA, INDC(NDS)-0833, 2021).", "The hyperfine field rests on the calculated magnetic order, leaves out its orbital and dipolar parts, and isn't given as a value. At Sb in Pd₂MnSb it was 15% too large (Phys. Rev. C 13, OSTI 7362589).", "The isomer shift is against CaSnO₃ or SnO₂, from the density at the nucleus by a straight line that is fitted to the measured shifts of 27 sites. How well it ranks similar crystals hasn't been tested.", "Spin–orbit coupling is left out, which can move the gradients at and beside Sn. In our tests it moved some heavy elements' by next to nothing, and Bi's in Bi₂Se₃ by over half.", "The gradients are those of the magnetic state, whose order, uneven filling of the orbitals or slight distortion can give a site a gradient or an asymmetry that the structure's symmetry forbids.", "The remaining notes are on the crystal's structure and ground state.", "In our tests on five chlorides and bromides, the gap in r²SCAN with a U was up to 1.5 eV too narrow.", "r²SCAN+U+rVV10 can choose the wrong magnetic order, or give one to a crystal that really has none."], "caution": "The crystal's structure or ground state is in some doubt; see the notes after the results.", "structure": {"cell": {"a": 7.895, "c": 18.718}, "sites": [["Sn", "3a", 0, 0, 0], ["V", "9e", 0.5, 0, 0], ["Br", "6c", 0, 0, 0.2559], ["Br", "18h", 0.1522, 0.8478, 0.5847]], "relaxed_in": "r²SCAN+U+rVV10 (U = 1 eV on V)", "starting_structure": "a calculated one from the Alexandria database"}, "values": {"sites": {"Sn": {"isomer_shift_mm_per_s": 4.31, "quadrupole_splitting_mm_per_s": -0.2, "Vzz_1e21_V_per_m2": 2.44, "asymmetry": 0.0, "Vzz_axis": "along c", "contact_hyperfine_field_T": null}}}, "ground_state": {"method": "r²SCAN+U+rVV10", "program": "dft", "energy_above_hull_meV_per_atom": 47, "magnetic_order": "antiferromagnetic", "kind_of_order_is_decided_in_this_method": false}, "notes_on_the_results": {"notes": ["At Sn the calculation gives a contact hyperfine field of size 3.6 T.", "By Löwdin's projections, Sn's valence shell holds 1.97 s and 1.50 p electrons, of which the p orbital along the axis of Vzz holds 0.47 electrons, and the two across it 0.52 each on average. These counts move charge from anions to cations, so they compare only between sites with like neighbours, and to about 0.03 electron. In our tests an imbalance of under 0.2 electron followed the gradient poorly. In a few test crystals an s electron was worth about +3.6 mm/s of shift, and a p electron −0.4.", "The remaining notes are on the crystal's structure and ground state.", "The crystal's relaxation began in space group C2/m with 12 atoms in the primitive cell, and ended within 0.03 Å of the higher symmetry of space group R-3m.", "The magnetic order is undecided, since the lowest states are too close to rank with confidence.", "The gap depends on the order: in r²SCAN+U+rVV10 and on the same k-points, another state, with a net moment of 9.0 μB per formula unit, has a gap that is 0.37 eV narrower."]}, "run_times": {"this_property": ["r²SCAN+rVV10 single point, 2 runs (24 atoms, spin-polarised): 10 s (15 k-points) and 16 s (64 k-points) on 16 vCPUs (Intel Xeon).", "r²SCAN+rVV10 single point with electric field gradients (24 atoms, 64 k-points, spin-polarised): 65 s on 16 vCPUs (Intel Xeon).", "r²SCAN+rVV10 single point (24 atoms, 64 k-points, spin-polarised): 33 s on 16 vCPUs (AMD EPYC).", "Together these used 33 vCPU-minutes."]}}